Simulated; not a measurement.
{"formula": "Pt3Cu", "space_group": "R-3m", "property": "optical response and colour of a metal", "method": {"name": "r²SCAN", "program": "dft", "known_error": "In our tests on 21 metals, its reflectance near 633 nm missed the measured one by 4 percentage points in the median, but by 19 to 28 in copper, TiN and AuAl₂, and in an earlier test by 38 in VN."}, "notes": ["The spectrum is that of independent particles, without local fields or spin–orbit coupling. The free electrons' damping isn't calculated, but taken as 0.1 eV. The transitions between bands are smeared by 0.1 eV, and their lifetimes, which would smooth peaks and dips, are left out.", "A reflectance is a flat surface's at normal incidence, and the colour is that of its mirror reflection in daylight. They and ε are means over polarisations. The film is free-standing and has that mean ε, and the sunlight is AM1.5G. The sphere is far smaller than the wavelength, and a value for a range is a mean over photon energy.", "r²SCAN puts the filled d bands of Cu too high, so any transitions from them begin too low, in a true metal by some tenths of an eV.", "The lowest plasmon is taken as the first energy at which ε₁ rises through zero with an ε₂ under 2, or under 5 if that zero is sharp."], "values": {"unscreened_plasma_energy_of_free_electrons_eV": 7.37, "least_unscreened_plasma_energy_over_polarisations_eV": 5.24, "polarisation_of_plasmon_and_onset": "across c", "lowest_plasmon_eV": null, "interband_onset_eV": null, "reflectance_percent": {"450 nm": 66, "550 nm": 72, "633 nm": 73, "650 nm": 74}, "permittivity_at_633_nm": {"ε1": -18, "ε2": 21}, "interband_ε2": {"0.5 eV": 112, "0.75 eV": 64, "1 eV": 39, "1.25 eV": 30, "1.5 eV": 24, "2 eV": 20, "3 eV": 11, "5 eV": 4.7}, "plasmonic_quality_−ε1/ε2_at_633_nm": 0.85, "colour_CIELAB": {"L*": 88, "a*": -1, "b*": 4, "C*": 4}, "sunlight_absorbed_by_an_opaque_piece_percent": 23, "daylight_through_a_10_nm_film_percent": 20, "width_of_hyperbolic_range_eV": 0.0, "absorption_of_a_small_sphere_in_water_um2_per_um3": {"400 to 700 nm": 14, "700 to 1350 nm": 2.5}, "mean_interband_ε2_from_800_to_2500_nm": 48}, "structure": {"cell": {"a": 2.737, "c": 26.769}, "sites": [["Pt", "3a", 0, 0, 0], ["Pt", "6c", 0, 0, 0.2448], ["Cu", "3b", 0, 0, 0.5]], "relaxed_in": "r²SCAN", "starting_structure": "a calculated one from the Alexandria database"}, "ground_state": {"method": "r²SCAN", "program": "dft", "energy_above_hull_meV_per_atom": 55, "magnetic_order": "none"}, "notes_on_the_results": {"notes": ["The free electrons' plasma energy is 7.37 eV (8.2 across c and 5.2 along c). The plasmon is given for light polarised across c, where the crystal conducts best. That polarisation's ε₁ first rises through zero at 5.98 eV, but with an ε₂ of 3.9 that is too damped to count as a plasmon. With such a loss a zero counts only if its width is under a fifth of its energy, and this one's width is 3.91 eV. That polarisation has no plasmon up to 24 eV.", "For light polarised across c, the ε₂ of the transitions between bands is already over 1 at 0.3 eV, the lowest energy that is looked at, so no onset is given.", "At 633 nm, depending on the polarisation, it reflects 75% across c and 69% along c, a contrast of 7 points by the unrounded values.", "The absorption of a small sphere of it in water has no strong, clear peak between 0.5 and 5 eV, but rises to 103 μm² per μm³ by 5 eV. The sphere's plasmon needs ε₁ near −3.5 and a small ε₂.", "From 5.81 eV to 5.97 eV, ε₁ is negative for one polarisation and positive for another. But to count as hyperbolic it has to be larger in size than ε₂ in both, and no such range is 0.05 eV wide. Within that stretch it comes nearest at 5.92 eV, where ε is −0.12 + 3.9i across c and 0.09 + 4.5i along c.", "The remaining notes are on the crystal's structure and ground state.", "The crystal lies 55 meV per atom above another structure of this formula, one from Alexandria in space group Cmmm."]}, "run_times": {"this_property": ["r²SCAN single point with independent-particle optics (4 atoms, 1,024 k-points, 74 bands, k·p interpolation between the k-points): 59 s on 4 vCPUs (AMD EPYC)."]}}